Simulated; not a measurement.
{"series": "Defects on B's site in BP, at a charge of +2, as scatterers of heat", "what_changes": "the guest", "about": "These values are gathered from the members' own records, and the series may have further members that aren't given here. A pair of members is compared in the methods that have both. The methods disagree on it if two put it in opposite orders, each by more than any stated margin, and it's otherwise too close to tell if one is within that margin. Signs are counted likewise. A percentage is null where the mean size is within the margin. Agreement between methods doesn't show that they're right.", "quantities": [{"quantity": "the thermal resistivity that 1e20 defects per cm³ add at 300 K, in m K/kW", "methods_and_checks": ["Each value is from VASP's force constants in that method, our T-matrix for one defect, and phono3py's Boltzmann equation, with our own sum over the three lowest branches. HSE06 and PBEsol take part of their force constants from r²SCAN, so the three aren't independent. Scattering by free carriers is left out, and for dopants that give them the measured added resistivity is typically four times r²SCAN's. For other impurities r²SCAN's is typically off by a factor of 1.6, either way. Both missed our pass mark of 1.5. Defects nearly always lower the conductivity, so the tally of signs says little here."], "members": [{"member": "As", "r²SCAN": 4.11, "HSE06": 3.84, "PBEsol": 4.1}, {"member": "Y", "note": "It's rough in r²SCAN, for a reason that its own record gives. In r²SCAN the guest has moved 0.7 Å off the site of the B that it replaces, so it isn't a plain substitution.", "r²SCAN": 7.96}, {"member": "Sb", "r²SCAN": 5.3, "HSE06": 4.94, "PBEsol": 5.19}, {"member": "Ta", "note": "In r²SCAN the guest has moved 0.9 Å off the site of the B that it replaces, so it isn't a plain substitution.", "r²SCAN": 8.02, "HSE06": 7.62, "PBEsol": 8.09}], "agreement": {"all methods": {"on_each_member's_sign": {"agree": 3, "disagree": 0}, "on_each_pair's_order": {"agree": 3, "disagree": 0}}, "HSE06 against r²SCAN": {"on_each_member's_sign": {"agree": 3, "disagree": 0}, "on_each_pair's_order": {"agree": 3, "disagree": 0}, "mean_difference": -0.343, "mean_absolute_difference_as_percent_of_the_mean_size": 5.9, "mean_absolute_difference_in_changes_between_members_as_percent_of_their_mean_size": 3.3}, "PBEsol against r²SCAN": {"on_each_member's_sign": {"agree": 3, "disagree": 0}, "on_each_pair's_order": {"agree": 3, "disagree": 0}, "mean_difference": -0.0167, "mean_absolute_difference_as_percent_of_the_mean_size": 1.1, "mean_absolute_difference_in_changes_between_members_as_percent_of_their_mean_size": 4.6}}}, {"quantity": "the fall in the conductivity, as a mean over directions, at 300 K with 1e20 defects per cm³, in per cent", "methods_and_checks": ["Each value is from VASP's force constants in that method, our T-matrix for one defect, and phono3py's Boltzmann equation, with our own sum over the three lowest branches. HSE06 and PBEsol take part of their force constants from r²SCAN, so the three aren't independent. Scattering by free carriers is left out, and for dopants that give them the measured added resistivity is typically four times r²SCAN's. For other impurities r²SCAN's is typically off by a factor of 1.6, either way. Both missed our pass mark of 1.5. Defects nearly always lower the conductivity, so the tally of signs says little here."], "members": [{"member": "As", "r²SCAN": 65.0, "HSE06": 66.3, "PBEsol": 66.1}, {"member": "Y", "note": "It's rough in r²SCAN, for a reason that its own record gives. In r²SCAN the guest has moved 0.7 Å off the site of the B that it replaces, so it isn't a plain substitution.", "r²SCAN": 78.2}, {"member": "Sb", "r²SCAN": 70.5, "HSE06": 71.7, "PBEsol": 71.2}, {"member": "Ta", "note": "In r²SCAN the guest has moved 0.9 Å off the site of the B that it replaces, so it isn't a plain substitution.", "r²SCAN": 78.4, "HSE06": 79.6, "PBEsol": 79.3}], "agreement": {"margin": 1.0, "all methods": {"on_each_member's_sign": {"agree": 3, "disagree": 0}, "on_each_pair's_order": {"agree": 3, "disagree": 0}}, "HSE06 against r²SCAN": {"on_each_member's_sign": {"agree": 3, "disagree": 0}, "on_each_pair's_order": {"agree": 3, "disagree": 0}, "mean_difference": 1.23, "mean_absolute_difference_as_percent_of_the_mean_size": 1.7, "mean_absolute_difference_in_changes_between_members_as_percent_of_their_mean_size": 0.7}, "PBEsol against r²SCAN": {"on_each_member's_sign": {"agree": 3, "disagree": 0}, "on_each_pair's_order": {"agree": 3, "disagree": 0}, "mean_difference": 0.9, "mean_absolute_difference_as_percent_of_the_mean_size": 1.3, "mean_absolute_difference_in_changes_between_members_as_percent_of_their_mean_size": 3.0}}}, {"quantity": "the guest's mean stiffness against being moved alone, as a change in per cent from that of the atom that it replaces", "methods_and_checks": ["Each value is from VASP's force constants in that method, our T-matrix for one defect, and phono3py's Boltzmann equation, with our own sum over the three lowest branches. HSE06 and PBEsol take part of their force constants from r²SCAN, so the three aren't independent. Scattering by free carriers is left out, and for dopants that give them the measured added resistivity is typically four times r²SCAN's. For other impurities r²SCAN's is typically off by a factor of 1.6, either way. Both missed our pass mark of 1.5."], "members": [{"member": "As", "r²SCAN": 11.0, "HSE06": 11.0, "PBEsol": 7.0}, {"member": "Y", "note": "It's rough in r²SCAN, for a reason that its own record gives. In r²SCAN the guest has moved 0.7 Å off the site of the B that it replaces, so it isn't a plain substitution.", "r²SCAN": -17.0}, {"member": "Sb", "r²SCAN": 21.0, "HSE06": 19.0, "PBEsol": 15.0}, {"member": "Ta", "note": "In r²SCAN the guest has moved 0.9 Å off the site of the B that it replaces, so it isn't a plain substitution.", "r²SCAN": 30.0, "HSE06": 26.0, "PBEsol": 26.0}], "agreement": {"margin": 2.0, "all methods": {"on_each_member's_sign": {"agree": 3, "disagree": 0}, "on_each_pair's_order": {"agree": 3, "disagree": 0}}, "HSE06 against r²SCAN": {"on_each_member's_sign": {"agree": 3, "disagree": 0}, "on_each_pair's_order": {"agree": 3, "disagree": 0}, "mean_difference": -2.0, "mean_absolute_difference_as_percent_of_the_mean_size": 9.7, "mean_absolute_difference_in_changes_between_members_as_percent_of_their_mean_size": 21.1}, "PBEsol against r²SCAN": {"on_each_member's_sign": {"agree": 3, "disagree": 0}, "on_each_pair's_order": {"agree": 3, "disagree": 0}, "mean_difference": -4.67, "mean_absolute_difference_as_percent_of_the_mean_size": 22.6, "mean_absolute_difference_in_changes_between_members_as_percent_of_their_mean_size": 10.5}}}]}